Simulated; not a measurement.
{"formula": "CuCoBrCl3", "space_group": "P1", "property": "effective masses", "method": {"name": "r²SCAN+U+rVV10 without spin–orbit coupling or phonons, as the bare bands' conductivity masses, averaged over each edge's carriers at 300 K", "program": "The DFT code and BoltzTraP2 26.3.1"}, "notes": ["A carrier's mass is the harmonic mean over directions.", "The distance to the next band is the least at one k-point, among the states within 0.1 eV of the edge.", "A density-of-states mass is that of one band with both spins which would hold as many carriers.", "The moments are held in their order, which a real crystal may have lost at 300 K. Another order, even of nearly the same energy, can halve or double a heavy mass.", "These masses can depend strongly on the U, and with the same U two codes differed by a quarter in one of our tests. Real carriers in such a crystal may hop as small polarons, which are left out.", "Coordinates of k are in the reciprocal axes of the conventional cell.", "The remaining notes are on the crystal's structure and ground state.", "r²SCAN binds monovalent Cu in halides too weakly against divalent Cu and the metal, by 0.3 to 0.5 eV for each Cu atom in our tests against measurement. So it makes the real CuCl, CuBr and CuI unstable, and halides with less Cu too stable.", "r²SCAN+U+rVV10 can choose the wrong magnetic order, or give one to a crystal that really has none."], "caution": "Some of these results are doubtful; see the notes after them.", "structure": {"cell": {"a": 6.244, "b": 6.331, "c": 5.807, "alpha": 122.76, "beta": 122.63, "gamma": 88.74}, "sites": [["Cu", "1a", 0, 0, 0], ["Co", "1a", 0.7397, 0.2332, 0.4822], ["Br", "1a", 0.1208, 0.6173, 0.7757], ["Cl", "1a", 0.3536, 0.2996, 0.1858], ["Cl", "1a", 0.6771, 0.1569, 0.787], ["Cl", "1a", 0.8335, 0.8755, 0.1855]], "relaxed_in": "r²SCAN+U+rVV10 (U = 2.3 eV on Co)", "starting_structure": "a calculated one from the Open Quantum Materials Database"}, "values": {"electron_mass_mₑ": 6.0, "electron_masses_by_direction_mₑ": {"at 16° from [011]": 3.8, "at 15° from the normal to the bc plane": 8.2, "at 15° from c": 8.4}, "electron_density_of_states_mass_mₑ": 3.1, "effective_density_of_conduction_states_at_300_K_per_cm3": 1.4e+20, "conduction_bottom_at": "zone-boundary point k = (0.5, 0.5, −0.5)", "distance_to_the_next_conduction_band_of_its_spin_eV": 2.09, "distance_to_the_conduction_bottom_of_the_other_spin_eV": 3.83, "hole_mass_mₑ": 3.2, "hole_masses_by_direction_mₑ": {"at 5° from the normal to the ab plane": 1.8, "at 7° from b": 5.2, "at 8° from a": 6.0}, "hole_density_of_states_mass_mₑ": 3.0, "effective_density_of_valence_states_at_300_K_per_cm3": 1.3e+20, "valence_top_at": "Γ", "distance_to_the_next_valence_band_of_its_spin_eV": 0.18, "distance_to_the_valence_top_of_the_other_spin_eV": 0.06}, "ground_state": {"method": "r²SCAN+U+rVV10", "program": "dft", "energy_above_hull_meV_per_atom": 96, "magnetic_order": "ferromagnetic", "kind_of_order_is_decided_in_this_method": false}, "notes_on_the_results": {"notes": ["HSE06 puts the conduction bottom at Γ, so the electrons' masses may differ from these.", "The gap of these bands, 0.83 eV, is well under HSE06's, 2.18, but HSE06 can overstate the gaps of such compounds, so either may be the nearer.", "The remaining notes are on the crystal's structure and ground state.", "The crystal's relaxation moved far from the starting structure.", "The magnetic order is undecided, since the lowest states are too close to rank with confidence.", "The gap depends on the order: in r²SCAN+U+rVV10 and on the same k-points, another state, with opposed spins and no net moment, has a gap that is 0.13 eV wider.", "The crystal has moments on Cu, which has no U, and in our tests on such compounds the gap in r²SCAN+U+rVV10 was typically a third of HSE06's."], "on_the_method": {"known_error": "We have no test on magnets or on bands as narrow as its electrons' and holes', whose masses depend strongly on the functional and the U, and whose real carriers often hop as small polarons."}}, "run_times": {"this_property": ["r²SCAN+U+rVV10 single point with band energies, 5 runs (6 atoms, 384 k-points, spin-polarised): from 31 s (bands at 296 k-points) to 60 s (bands at 320 k-points) on 16 vCPUs (Intel Xeon), summing to 4.1 min.", "BoltzTraP2, band interpolation and Boltzmann transport (6 atoms, 7 bands, 697 irreducible k-points): 14 s on 4 vCPUs (AMD EPYC).", "Together these used 67 vCPU-minutes."]}}